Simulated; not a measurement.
{"step": "CH3CH2OH* → CH3CH2O* + H*", "face": "Ni(111)", "about": "Part of a network of reactions for the thermal atomic layer deposition of Ni on itself. The slab was cut from the crystal at rev-vdW-DF2's lattice (a = 3.497 Å), and is 6.1 Å thick, with its lowest 50% of atoms held. It's a magnet in rev-vdW-DF2, with up to 0.7 μB on an atom, and the learned potentials that proposed its structures take no spin. In rev-vdW-DF2's tests of this slab with Cl, CO and an adatom, a finer k-mesh than the energies' moved an energy of adsorption by up to 0.01 eV (0.8%), a wider cell (where the site was the same) by 0.007 eV (0.4%), and more held layers by 0.01 eV (0.6%), where the percentages are of those energies' mean size. r²SCAN+rVV10 makes the clean slab a stronger magnet than rev-vdW-DF2 does (0.81 μB an atom against 0.65), and can stand apart on it: counted from CH₄ and H₂, it puts a C atom 0.48 eV higher, against at most 0.13 on the pure metals without spin.", "method": "Plane-wave PAW DFT in our DFT code. rev-vdW-DF2 made the structures and vibrations, from starts that learned potentials proposed, and r²SCAN+rVV10, optB88-vdW and RPBE are single points on those structures. optB88-vdW is close kin to rev-vdW-DF2, so their agreement shows little, and RPBE has no dispersion, so it binds large fragments too weakly. A star marks what is adsorbed. Each fragment is alone in its cell on a clean face, where a film that grows is crowded and rough. Energies are electronic, with no zero-point energy unless they say so. The slab is Ni64, with its lowest 32 atoms held, in a cell of 0.85 nm² by 22.5 Å, with a dipole correction. Its k-mesh is 2×2 shifted for structures and 3×3 shifted for energies, which are extrapolated from a Gaussian smearing of 0.2 eV. Each energy had a search for lower electronic states. rev-vdW-DF2's also tested for a magnet, and the other methods have spin only where it found one. Wavenumbers are with the slab held still, so by the reduced mass the stretch of a bond to one of its atoms is too low, by up to about half where that atom is much the lighter. Reactants and products are each at their lowest found, and apart, from runs that aren't among those timed here. Free molecules and solids were relaxed in rev-vdW-DF2 too, in cells and meshes of their own, and each method has one cutoff for them and the slab. Atoms count as bonded within 1.22 times the sum of their covalent radii plus 0.1 Å, and hollows of different stacking aren't told apart.", "search": "The learned potential PET-MAD began 18 scans and 40 guesses with the bonds half made, and refined the lowest, which it also tried at 24 other places. Another learned potential climbed from 32 copies of the lowest tops. DFT tried 4 of the lowest paths, and a lower one may exist. Moves between sites and conformers are taken to be faster than the step. One calculator jumped between all these structures, which is the likely cause of any warning on its trajectory's energy.", "known_errors": ["Against 15 barriers of small molecules on Ru, Rh, Ir and NiAl, derived from measurements (three are those of functionals that match molecular beams, one of them RPBE), the mean absolute error was 0.41 eV (46% of the mean size) in rev-vdW-DF2, 0.50 (55%) in r²SCAN+rVV10, 0.35 (39%) in optB88-vdW and 0.16 (18%) in RPBE. On average rev-vdW-DF2 put the 7 from the gas 0.56 eV (77%) too low, the 5 splittings on the surface 0.29 eV (31%) too low and the 3 recombinations 0.28 eV (22%) too high. In rev-vdW-DF2, 29 differences between them of over 0.2 eV (0.87 on average) were 58% off, and 86% had the right sign. So rev-vdW-DF2 missed our pass mark (0.2 eV and 25%, with differences under 50% off and 85% right in sign). RPBE met it. Trends between faces are barely tested. No measured case had a halogen, a precursor or a large ligand, or was on Mo or a silicide.", "A random 162 steps were searched again on PET-MAD alone, about three times as hard and from another seed. In rev-vdW-DF2 its top was over 0.1 eV lower (about 14% of a typical barrier) in 24, and that much higher in 11. Only 10 of the lower ones were converged saddles that lead to the products, and those were at most 0.5 eV lower.", "As a test of the program alone, VASP made r²SCAN+rVV10 single points on the same structures for 1099 steps of smaller fragments without spin. Its barriers differed from our DFT code's by a mean 0.004 eV (0.6% of their mean size), and by at most 0.03."], "outcome": "The top is a saddle that was converged on DFT's forces, with a negative curvature along its mode. DFT relaxations from its two sides gave the structures before and after it. Those could stop at 0.05 eV/Å, so either may be a shelf and no true minimum.", "top_above_the_reactants_eV": {"rev-vdW-DF2": 0.85, "r²SCAN+rVV10": 0.93, "optB88-vdW": 0.89, "RPBE": 0.97, "range": "0.12 eV, 13% of their mean size (0.08 eV without RPBE)"}, "top_above_the_free_molecule_eV": {"rev-vdW-DF2": 0.2, "r²SCAN+rVV10": 0.09, "optB88-vdW": 0.16, "RPBE": 1.04, "range": "0.95 eV, 255% of their mean size (0.11 eV without RPBE)", "signs": "agree"}, "reaction_energy_eV": {"rev-vdW-DF2": -0.64, "r²SCAN+rVV10": -0.87, "optB88-vdW": -0.61, "RPBE": -0.35, "range": "0.52 eV, 84% of their mean size (0.26 eV without RPBE)", "signs": "agree"}, "rates": {"about": "By transition-state theory, at kT/h over the highest in free energy of the top and the two sides, with no tunnelling, diffusion or count of equivalent paths. Where two fragments meet, a constant is per site, and is to be multiplied by both coverages. The adsorbate's atoms vibrate harmonically on a rigid slab, with imaginary modes and those under 50 cm⁻¹ raised to that, which understates the entropy of what is loosely bound.", "°C": [200, 300, 400], "forward": {"rev-vdW-DF2_zero_point_change_to_the_top_eV": -0.23, "rev-vdW-DF2_prefactor_over_the_top_at_300_°C_per_s": "3.0e+12", "log10_rate_constant_per_s": {"rev-vdW-DF2": [5.8, 7.0, 7.9], "r²SCAN+rVV10": [5.0, 6.3, 7.3], "optB88-vdW": [5.4, 6.7, 7.6], "RPBE": [4.5, 6.0, 7.0], "range": [1.3, 1.0, 0.9], "range_without_RPBE": [0.8, 0.7, 0.6]}}, "backward": {"rev-vdW-DF2_zero_point_change_to_the_top_eV": -0.13, "rev-vdW-DF2_prefactor_over_the_top_at_300_°C_per_s": "3.7e+13", "log10_rate_constant_per_s": {"rev-vdW-DF2": [-1.0, 1.6, 3.5], "r²SCAN+rVV10": [-4.3, -1.1, 1.1], "optB88-vdW": [-1.1, 1.5, 3.4], "RPBE": [0.7, 3.0, 4.7], "range": [5.0, 4.1, 3.6], "range_without_RPBE": [3.3, 2.7, 2.4]}}, "from_the_gas": {"about": "Of an ideal gas that is trapped at every collision, and then either leaves or takes this step, on 15 sites a nm².", "collisions_per_site_and_s_at_10_Pa": [12000.0, 11000.0, 10000.0], "log10_chance_per_collision": {"rev-vdW-DF2": [-4.1, -3.9, -3.8], "r²SCAN+rVV10": [-3.0, -3.0, -3.0], "optB88-vdW": [-3.7, -3.6, -3.5], "RPBE": [-13.1, -11.4, -10.1], "range": [10.1, 8.4, 7.1], "range_without_RPBE": [1.1, 0.9, 0.8]}}}, "in_rev-vdW-DF2": {"apart": {"CH3CH2OH*": "O to 1 Ni", "CH3CH2O*": "O to 3 Ni", "H*": "H to 3 Ni"}, "along_the_path": {"before": {"eV_against_the_top_on_the_structures_mesh": -0.84, "parting_O8–H9_Å": 0.98, "bonded": "O to 1 Ni"}, "top": {"eV_against_the_top_on_the_structures_mesh": 0.0, "parting_O8–H9_Å": 1.51, "bonded": "O to 1 Ni; H to 2 Ni"}, "after": {"eV_against_the_top_on_the_structures_mesh": -1.46, "parting_O8–H9_Å": 3.0, "bonded": "O to 3 Ni; H to 3 Ni"}}, "at_the_top": {"bonds_to_the_slab_Å": {"O8–Ni(s)": [1.92], "H9–Ni(s)": [1.73, 1.79]}, "own_bonds_Å": {"C1–H2": 1.11, "C1–H3": 1.1, "C1–H4": 1.1, "C1–C5": 1.52, "C5–H6": 1.11, "C5–H7": 1.11, "C5–O8": 1.43}, "bader_charge_e": -0.37, "bader_charges_e": {"C1": 0.02, "H2": -0.02, "H3": 0.01, "H4": 0.01, "C5": 0.49, "H6": 0.01, "H7": -0.01, "O8": -0.94, "H9": 0.05}, "work_function_eV": {"clean": 5.33, "with_it": 4.93}, "d_band_centre_of_the_bonded_atoms_when_clean_eV": -1.46, "moment_of_the_cell_μB": {"clean": 41.45, "with_it": 41.1}, "largest_move_of_a_slab_atom_Å": 0.13, "wavenumbers_cm-1": "884i 59 67 89 128 179 254 371 421 664 769 821 858 1004 1058 1108 1238 1316 1342 1404 1416 1432 2797 2858 2915 2975 3019", "structure_Å": "C1 0.00 0.00 3.30; H2 0.45 -0.50 2.42; H3 -0.24 -0.78 4.04; H4 0.75 0.68 3.72; C5 -1.25 0.76 2.90; H6 -1.73 1.22 3.79; H7 -2.00 0.06 2.45; O8 -0.94 1.82 1.99; H9 -2.11 2.26 1.14; Ni(s) -0.66 1.47 0.12; Ni(s) -3.18 1.51 0.01; Ni(s) -1.95 3.65 0.01"}}, "notes": ["No barrier was sought between the gas and its adsorbed state."], "run_times": ["a search for a fragment's poses with the learned potential PET-MAD (73 atoms): 750 s on 16 vCPUs (Intel Xeon).", "a search for a step's saddles with the learned potential PET-MAD (73 atoms): 726 s on 16 vCPUs (Intel Xeon).", "rev-vdW-DF2 search for a saddle and its ends in our DFT code, with the learned potential PET-MAD choosing the steps, 2 runs (73 atoms): 1,048 to 1,854 s each on 16 vCPUs (AMD EPYC).", "rev-vdW-DF2 relaxation of a slab in our DFT code (64 atoms): 78 s on 16 vCPUs (AMD EPYC).", "rev-vdW-DF2 single point on a slab in our DFT code, with a search for lower electronic states, 3 runs (64 to 73 atoms): 127 to 168 s each on 16 vCPUs (AMD EPYC, Intel Xeon).", "r²SCAN+rVV10 single point on a slab in our DFT code, with a search for lower electronic states, 2 runs (64 to 73 atoms): 550 to 989 s each on 16 vCPUs (Intel Xeon).", "optB88-vdW single point on a slab in our DFT code, with a search for lower electronic states, 2 runs (64 to 73 atoms): 158 to 282 s each on 16 vCPUs (AMD EPYC, Intel Xeon).", "RPBE single point on a slab in our DFT code, with a search for lower electronic states, 2 runs (64 to 73 atoms): 153 to 316 s each on 16 vCPUs (AMD EPYC, Intel Xeon).", "searches for saddles and their ends with a learned potential, and not DFT (73 atoms): 23 s on one shared H100.", "rev-vdW-DF2 force constants of an adsorbate by finite differences in our DFT code, 2 runs (73 atoms): 479 to 712 s each on 16 vCPUs (AMD EPYC)."]}